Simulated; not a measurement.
{"formula": "Ni2Al", "space_group": "Pnma", "property": "electric field gradients and quadrupole couplings", "method": {"name": "r²SCAN", "program": "our DFT code", "known_error": "In our tests on 74 crystals, 83 quadrupole couplings of various elements lay typically 10% from the measured ones, and within 25% four times in five, though small ones can be far off."}, "notes": ["The gradients are for atoms at rest. Vzz is the tensor's principal value of largest size. A coupling is the size of eQVzz/h, for the isotope's tabulated quadrupole moment Q (Stone, IAEA, INDC(NDS)-0833, 2021). A site's number counts its element's sites in the structure's order."], "caution": "Some of these results are doubtful; see the notes after them.", "structure": {"cell": {"a": 5.95, "b": 2.692, "c": 8.454}, "sites": [["Ni", "4c", 0.0989, 0.25, 0.0958], ["Ni", "4c", 0.1499, 0.25, 0.4211], ["Al", "4c", 0.1256, 0.25, 0.7296]], "relaxed_in": "r²SCAN", "starting_structure": "a calculated one from the Alexandria database"}, "values": {"sites": {"Ni1": {"Vzz_1e21_V_per_m2": -0.45, "asymmetry": 0.24, "isotope": "61Ni", "quadrupole_coupling_size_MHz": 1.76, "highest_NQR_line_MHz": 0.888}, "Ni2": {"Vzz_1e21_V_per_m2": 0.89, "asymmetry": 0.3, "isotope": "61Ni", "quadrupole_coupling_size_MHz": 3.48, "highest_NQR_line_MHz": 1.77}, "Al": {"Vzz_1e21_V_per_m2": -0.67, "asymmetry": 0.36, "Vzz_axis": "at 34° to its shortest bond (to Ni)", "isotope": "27Al", "quadrupole_coupling_size_MHz": 2.39, "highest_NQR_line_MHz": 0.699}}}, "ground_state": {"method": "r²SCAN", "program": "our DFT code", "energy_above_hull_meV_per_atom": 86, "magnetic_order": "none"}, "notes_on_the_results": {"notes": ["By Löwdin's projections, Al's p orbital along the axis of Vzz holds 0.89 electrons, and the two across it 0.83 each on average. These counts move charge from anions to cations, so they compare only between sites with like neighbours, and to about 0.03 electron. In our tests an imbalance of under 0.2 electron followed the gradient poorly.", "The gradient at Ni1 and Ni2 is less sure than the known error says. In our repeats of gradients over 0.3 × 10²¹ V/m² that passed our other checks, our DFT code's and VASP's sizes differed by over a quarter at 17 of 48 sites of Ni and 12 of 44 of Ir, against 4% of all others.", "At Ni1 and Ni2, a coarser mesh of k-points may change the gradient by up to a quarter, or by 0.04 × 10²¹ V/m² where it is small.", "The remaining notes are on the crystal's structure and ground state.", "The crystal lies 86 meV per atom above another structure of this formula, one built by analogy with a form of Pt₂Al, in space group Pmma."]}, "run_times": {"this_property": ["Our DFT code, r²SCAN single point with electric field gradients (12 atoms, 1,360 k-points): 28 s on 16 vCPUs (Intel Xeon).", "Our DFT code, r²SCAN single point with electric field gradients (12 atoms, 630 k-points): 48 s on 4 vCPUs (Intel Xeon).", "Our DFT code, r²SCAN single point (12 atoms, 630 k-points): 72 s on 4 vCPUs (Intel Xeon).", "Together these used 15 vCPU-minutes."]}}